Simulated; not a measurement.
{"formula": "VS2", "space_group": "Fmm2", "property": "relaxed structure and formation energy", "method": {"name": "r²SCAN+rVV10", "program": "dft", "known_error": "On layered crystals in our tests, it missed measured formation enthalpies by 0.08 eV per atom and volumes by 1.9% on average. Its competing phases and elements may have used any of our builds. Put on one zero, their energies agreed within 0.13 meV per atom in nine of ten, but about one magnetic run in fifty ended in another state."}, "notes": ["A learned potential took the relaxation's first steps, and DFT finished it. No distortion of lower symmetry was looked for, except any that an order of spins or orbitals brings, so the crystal may be unstable against one.", "The hull is built from a list of measured and predicted phases of these elements, in the same method. Most of those were relaxed by a learned potential and then loosely by DFT, which in a few left the potential's cell as it was.", "In our tests the cohesive energies of 22 transition metals missed by 0.4 eV per atom on average, and a compound carries its elements' errors in proportion.", "The formation energy is relative to bcc V and orthorhombic S₈.", "Its gap is called direct or indirect in the zone of the magnetic cell, which is twice as large as the crystal's primitive cell and folds its bands.", "r²SCAN+rVV10 can choose the wrong magnetic order, or give one to a crystal that really has none."], "caution": "Some of these results are doubtful; see the notes after them.", "values": {"formation_energy_eV_per_atom": -1.046, "energy_above_hull_meV_per_atom": 18, "cohesive_energy_eV_per_atom": 4.74, "band_gap_eV": 0.14, "gap_is_direct": false, "least_direct_gap_eV": 0.79, "density_g_per_cm3": 3.56, "volume_Å3_per_atom": 17.9, "magnetic_order": "antiferromagnetic", "kind_of_order_is_decided_in_this_method": true, "net_moment_μB_per_formula_unit": 0.0, "dimensions_of_bonding": 2, "is_polar": true, "nearest_neighbours_Å": {"V–S": 2.35}, "neighbours": {"V": "6 S (2 at 2.35 and 4 at 2.36 Å) and 6 V (4 at 3.17 and 2 at 3.18 Å) [VS₆ trigonal prism]", "S": "3 V (1 at 2.35 and 2 at 2.36 Å)"}, "lowest_mixture_of_other_formulas": [{"formula": "V5S8", "space_group": "C2/m", "share_of_atoms": 0.722, "formation_energy_eV_per_atom": -1.218, "structure_is_from": "the Materials Project"}, {"formula": "VS4", "space_group": "C2/c", "share_of_atoms": 0.278, "formation_energy_eV_per_atom": -0.661, "structure_is_from": "the Materials Project"}], "energy_above_that_mixture_meV_per_atom": 18}, "structure": {"cell": {"a": 3.181, "b": 12.305, "c": 5.487}, "sites": [["V", "4a", 0, 0, 0], ["S", "8c", 0, 0.1203, 0.3336]], "relaxed_in": "r²SCAN+rVV10", "before_relaxation": {"source": "a calculated one from the Open Quantum Materials Database", "space_group": "Fmm2", "cell": {"a": 3.174, "b": 16.511, "c": 5.49}, "sites": [["V", "4a", 0, 0, 0], ["S", "8c", 0, 0.09, 0.3325]]}}, "notes_on_the_results": {"notes": ["The crystal's relaxation moved far from the starting structure.", "Through its 6 S, V shares edges with 6 V.", "The strongest bonds, judged by their lengths, form layers, and the shortest contact between those is S–S at 3.57 Å.", "Another structure of this formula, one from the Materials Project in space group P6_3/mmc, lies 4 meV per atom below the crystal, which counts as a tie, and has nearly the same volume.", "Calculated moments can open a gap as narrow as this crystal's in one that is really a metal, as r²SCAN's do in TaSe₂, though a real gap may also be wider."]}, "run_times": {"relaxation_and_ground_state": ["The learned potential PET-OMat, first guess at the structure, which DFT may not use (3 atoms): 8 s on 4 vCPUs (Intel Xeon).", "r²SCAN+rVV10 single point, 11 runs: from 7 s (3 atoms, 768 k-points, light settings) to 16 s (6 atoms, 384 k-points, spin-polarised, light settings) on 4 vCPUs (AMD EPYC), summing to 2.1 min.", "r²SCAN+rVV10 single point, 7 runs (spin-polarised, light settings): from 7 s (12 atoms, 240 k-points) to 15 s (12 atoms, 192 k-points) on 16 vCPUs (AMD EPYC), summing to 72 s.", "r²SCAN+rVV10 relaxation (3 atoms, 243 k-points, spin-polarised, 10 steps): 17 s on 4 vCPUs (AMD EPYC).", "r²SCAN+rVV10 relaxation, 3 runs (spin-polarised): from 10 s (3 atoms, 648 k-points, 6 steps) to 38 s (6 atoms, 2,048 k-points, 6 steps) on 16 vCPUs (AMD EPYC), summing to 73 s.", "r²SCAN+rVV10 single point with band energies, 3 runs (6 atoms, 2,048 k-points, spin-polarised): from 16 s (bands at 20 k-points) to 23 s (bands at 241 k-points) on 16 vCPUs (AMD EPYC), summing to 57 s.", "Together these used 64 vCPU-minutes."]}}